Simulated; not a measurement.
{"formula": "GaAlSe2", "space_group": "I4/mcm", "property": "large polarons", "method": {"name": "r²SCAN, by Fröhlich's model and Feynman's solution of it, from the band masses, the Born charges and the vibrations at Γ", "program": "dft", "known_error": "In our tests on six simple semiconductors and halides, the electrons' coupling lay within 20% of the value that follows from measurements in five (listed by Devreese, arXiv:cond-mat/0004497) and was half of it in CuCl (whose measured phonon we took from memory), and holes, edges of d or f bands and compounds of Pb, Bi or Po weren't tested."}, "caution": "The crystal's structure or ground state is in some doubt; see the notes after the results.", "values": {"electron_frohlich_coupling": null, "electron_polaron_binding_meV": null, "electron_polaron_mass_m_e": null, "hole_frohlich_coupling": null, "hole_polaron_binding_meV": null, "hole_polaron_mass_m_e": null, "mean_longitudinal_polar_phonon_meV": null}, "structure": {"cell": {"a": 7.851, "c": 6.193}, "sites": [["Ga", "4a", 0, 0, 0.25], ["Al", "4b", 0, 0.5, 0.25], ["Se", "8h", 0.1656, 0.6656, 0]], "relaxed_in": "r²SCAN", "starting_structure": "a calculated one from the Alexandria database"}, "ground_state": {"method": "r²SCAN", "program": "dft", "energy_above_hull_meV_per_atom": 127, "magnetic_order": "none"}, "notes_on_the_results": {"notes": ["A vibration at Γ is imaginary, at 60i cm⁻¹, so the crystal would distort. That vibration's kinetic energy is 96% Ga. The model can't be solved with that vibration. ε∞, which doesn't depend on the vibrations, is 9.21.", "The remaining notes are on the crystal's structure and ground state.", "In r²SCAN, a gap as narrow as this crystal's is often half the real one, or less."]}, "run_times": {"this_property": ["r²SCAN DFPT Γ-point phonons, permittivity and Born charges with their ground state (8 atoms, 192 k-points, further k-points of its own for the field's response): 73 s on 16 vCPUs (Intel Xeon).", "r²SCAN single point with band energies, 4 runs (8 atoms, 5×5×5 k-mesh): from 4 s (bands at 1 k-point) to 9 s (bands at 50 k-points) on 4 vCPUs (Intel Xeon), summing to 26 s.", "Together these used 21 vCPU-minutes."]}}